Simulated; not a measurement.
{"formula": "Ba2TaN3", "space_group": "C2/c", "property": "phonon spectrum", "method": {"name": "harmonic phonons by finite displacements in r²SCAN", "program": "The DFT code for the forces and phonopy 4.13 for the interpolation, with our own scripts for the force constants and sums", "known_error": "In our tests of r²SCAN on insulators without moments, the highest optical frequency at Γ, without any longitudinal shift, was typically 1.3% from the measured one (91 crystals) and the entropy at 298 K 1.2% (62), with nine in ten within about 6 and 4%, but one soft polar mode was 30% too low."}, "notes": ["The force constants are from frozen waves at 6 distinct wavevectors, on a superlattice that is at least 12 Å across.", "The LO–TO splitting is from Born charges and ε∞ found by perturbation theory with r²SCAN.", "The optical frequencies at Γ are without the shift of the longitudinal modes.", "The sums over the modes are given whether or not the crystal survives to each temperature, and leave out anharmonicity and thermal expansion.", "An instability between the calculated wavevectors could be missed, as could a weak one to a uniform strain.", "The Debye temperature is that of a Debye spectrum with the same mean frequency, and can lie far from the usual one, which rests on the sound waves.", "The dispersion's lines are in the reciprocal axes of the conventional cell, and run from Γ up to the wave that doubles the primitive cell. A point with * is interpolated, which is least sure for the lowest branches, and can make a real mode imaginary. At ζ = 0 the longitudinal modes have their shift for that direction.", "Wavevectors q are in the reciprocal axes of the conventional cell. After ≡ comes the shortest equivalent one.", "The values leave out spin–orbit coupling.", "The remaining notes are on the crystal's structure and ground state.", "One of its competing phases is an azide, and r²SCAN makes azides too stable beside N₂. So an azide can seem stable though the real one would release energy by giving off N₂.", "The gap in r²SCAN is typically 20 to 30% too narrow, by our tests."], "structure": {"cell": {"a": 6.171, "b": 11.853, "c": 13.303, "beta": 91.19}, "sites": [["Ba", "8f", 0.2435, 0.1141, 0.4238], ["Ba", "8f", 0.2495, 0.1977, 0.859], ["Ta", "8f", 0.2403, 0.4972, 0.3336], ["N", "4e", 0, 0.0072, 0.25], ["N", "4e", 0, 0.5599, 0.25], ["N", "8f", 0.1911, 0.3428, 0.3713], ["N", "8f", 0.2255, 0.0903, 0.0503]], "relaxed_in": "r²SCAN", "starting_structure": "a calculated one from the Materials Project"}, "values": {"has_imaginary_modes": false, "highest_frequency_cm-1": 950, "optical_frequencies_at_gamma_cm-1": [41, 50, 52, 54, 57, 68, 68, 72, 73, 76, 84, 92, 95, 97, 99, 103, 103, 103, 108, 110, 110, 117, 119, 121, 124, 134, 137, 138, 139, 141, 146, 162, 171, 184, 186, 195, 201, 239, 244, 254, 256, 258, 272, 295, 300, 314, 323, 324, 337, 338, 347, 371, 371, 378, 396, 439, 444, 647, 654, 659, 675, 679, 733, 737, 751, 790, 800, 941, 948], "highest_longitudinal_frequency_at_gamma_cm-1": 950, "frequencies_at_zone_boundary_cm-1": {"q = (0, 0, 1/2)": [25, 25, 28, 28, 51, 51, 60, 60, 67, 67, 74, 74, 79, 79, 90, 90, 98, 98, 101, 101, 106, 106, 109, 109, 122, 122, 127, 127, 134, 134, 142, 142, 151, 151, 168, 168, 184, 184, 199, 199, 245, 245, 252, 252, 266, 266, 298, 298, 324, 324, 337, 337, 348, 348, 362, 362, 393, 393, 442, 442, 651, 651, 666, 666, 734, 734, 761, 761, 797, 797, 947, 947], "q = (1/2, 1/2, 0)": [39, 49, 52, 52, 62, 63, 65, 67, 70, 73, 76, 79, 79, 82, 86, 87, 92, 94, 98, 99, 102, 106, 112, 112, 116, 123, 129, 131, 135, 137, 139, 141, 154, 164, 180, 185, 201, 201, 237, 238, 245, 249, 255, 261, 268, 268, 275, 287, 322, 330, 341, 346, 353, 359, 374, 379, 391, 397, 444, 453, 656, 656, 662, 674, 696, 705, 712, 716, 875, 876, 922, 925], "q = (1/2, 1/2, 1/2)": [39, 48, 51, 52, 63, 64, 64, 68, 69, 73, 75, 80, 81, 84, 86, 86, 92, 95, 100, 100, 104, 106, 110, 112, 117, 121, 129, 131, 134, 136, 139, 139, 160, 160, 181, 182, 198, 207, 235, 240, 244, 245, 259, 261, 268, 269, 279, 283, 317, 335, 336, 344, 361, 364, 365, 379, 393, 395, 448, 450, 656, 657, 662, 673, 693, 710, 711, 713, 876, 876, 923, 923], "q = (1, 0, 0) ≡ (0, 1, 0)": [41, 45, 47, 51, 62, 63, 68, 69, 71, 73, 76, 77, 78, 86, 86, 89, 93, 94, 104, 105, 107, 107, 112, 114, 114, 120, 120, 123, 129, 132, 136, 141, 142, 148, 161, 162, 173, 181, 190, 206, 230, 244, 246, 257, 257, 270, 295, 305, 324, 325, 335, 338, 346, 349, 356, 367, 375, 382, 439, 454, 662, 667, 681, 689, 708, 731, 736, 737, 803, 804, 941, 946], "q = (1, 0, 1/2) ≡ (0, 1, 1/2)": [49, 49, 55, 55, 60, 60, 65, 65, 75, 75, 77, 77, 83, 83, 86, 86, 94, 94, 100, 100, 108, 108, 112, 112, 115, 115, 122, 122, 131, 131, 140, 140, 146, 146, 165, 165, 170, 170, 200, 200, 240, 240, 254, 254, 259, 259, 300, 300, 325, 325, 335, 335, 343, 343, 364, 364, 381, 381, 446, 446, 665, 665, 684, 684, 721, 721, 736, 736, 803, 803, 944, 944]}, "dispersion_cm-1": {"(ζ, 0, 0)": {"ζ = 0": [0, 0, 0, 41, 50, 52, 54, 57, 68, 68, 72, 74, 76, 87, 92, 95, 97, 99, 103, 103, 108, 110, 110, 117, 119, 121, 124, 131, 134, 137, 138, 141, 143, 146, 171, 172, 184, 186, 195, 201, 239, 244, 256, 256, 258, 273, 300, 311, 323, 324, 337, 338, 343, 347, 371, 371, 378, 396, 439, 444, 647, 654, 660, 675, 680, 733, 751, 790, 800, 819, 944, 948], "ζ = 1/2*": [44, 44, 49, 54, 58, 58, 64, 69, 74, 76, 78, 78, 82, 83, 85, 88, 93, 95, 97, 101, 101, 106, 110, 112, 122, 123, 127, 132, 135, 137, 139, 142, 153, 163, 179, 185, 200, 202, 235, 238, 245, 249, 258, 262, 267, 268, 272, 287, 323, 327, 338, 352, 360, 361, 365, 379, 392, 396, 445, 453, 656, 660, 665, 678, 687, 691, 717, 723, 875, 876, 922, 925], "ζ = 1": [41, 45, 47, 51, 62, 63, 68, 69, 71, 73, 76, 77, 78, 86, 86, 89, 93, 94, 104, 105, 107, 107, 112, 114, 114, 120, 120, 123, 129, 132, 136, 141, 142, 148, 161, 162, 173, 181, 190, 206, 230, 244, 246, 257, 257, 270, 295, 305, 324, 325, 335, 338, 346, 349, 356, 367, 375, 382, 439, 454, 662, 667, 681, 689, 708, 731, 736, 737, 803, 804, 941, 946]}, "(0, ζ, 0)": {"ζ = 0": [0, 0, 0, 41, 50, 52, 54, 57, 68, 68, 73, 74, 76, 84, 92, 96, 97, 99, 103, 103, 104, 108, 110, 114, 117, 119, 124, 134, 137, 138, 139, 141, 145, 146, 162, 171, 184, 186, 199, 201, 244, 254, 255, 256, 258, 272, 295, 300, 314, 323, 324, 338, 339, 347, 371, 371, 383, 396, 439, 455, 647, 654, 659, 679, 733, 737, 751, 766, 790, 800, 941, 948], "ζ = 1/2*": [22, 24, 47, 54, 58, 59, 64, 64, 67, 69, 70, 75, 77, 78, 91, 91, 98, 98, 100, 100, 104, 105, 110, 112, 119, 120, 123, 130, 132, 135, 138, 141, 142, 149, 162, 167, 183, 187, 187, 205, 236, 244, 251, 257, 263, 268, 296, 301, 323, 325, 326, 336, 339, 358, 368, 369, 370, 390, 440, 453, 655, 658, 666, 684, 726, 737, 739, 747, 796, 805, 941, 947], "ζ = 1": [41, 45, 47, 51, 62, 63, 68, 69, 71, 73, 76, 77, 78, 86, 86, 89, 93, 94, 104, 105, 107, 107, 112, 114, 114, 120, 120, 123, 129, 132, 136, 141, 142, 148, 161, 162, 173, 181, 190, 206, 230, 244, 246, 257, 257, 270, 295, 305, 324, 325, 335, 338, 346, 349, 356, 367, 375, 382, 439, 454, 662, 667, 681, 689, 708, 731, 736, 737, 803, 804, 941, 946]}, "(0, 0, ζ)": {"ζ = 0": [0, 0, 0, 41, 52, 53, 54, 57, 68, 68, 72, 76, 82, 86, 92, 95, 97, 99, 103, 103, 103, 108, 110, 110, 117, 119, 121, 124, 137, 137, 138, 141, 146, 150, 171, 178, 184, 186, 195, 201, 239, 244, 255, 256, 258, 272, 296, 300, 323, 324, 337, 338, 341, 347, 371, 371, 378, 398, 439, 444, 647, 654, 659, 675, 733, 734, 751, 774, 790, 800, 947, 948], "ζ = 1/4*": [12, 15, 26, 37, 40, 56, 59, 63, 67, 69, 70, 76, 81, 83, 86, 95, 97, 98, 102, 103, 104, 106, 109, 109, 119, 121, 125, 127, 135, 135, 139, 142, 146, 153, 168, 176, 180, 189, 194, 201, 241, 247, 252, 255, 261, 271, 297, 299, 323, 324, 337, 337, 344, 348, 365, 368, 385, 397, 440, 444, 648, 654, 661, 672, 733, 734, 753, 769, 793, 799, 947, 948], "ζ = 1/2": [25, 25, 28, 28, 51, 51, 60, 60, 67, 67, 74, 74, 79, 79, 90, 90, 98, 98, 101, 101, 106, 106, 109, 109, 122, 122, 127, 127, 134, 134, 142, 142, 151, 151, 168, 168, 184, 184, 199, 199, 245, 245, 252, 252, 266, 266, 298, 298, 324, 324, 337, 337, 348, 348, 362, 362, 393, 393, 442, 442, 651, 651, 666, 666, 734, 734, 761, 761, 797, 797, 947, 947]}}, "density_of_states": {"bin_width_cm-1": 50, "percent_of_modes": [4, 23, 19, 7, 6, 8, 7, 8, 2, 1, 0, 0, 0, 6, 4, 0, 1, 1, 3]}, "mean_frequency_cm-1": 278, "mean_frequency_by_element_cm-1": {"Ba": 94, "Ta": 187, "N": 431}, "debye_temperature_of_the_mean_frequency_K": 534, "widest_gap_cm-1": 192, "branch_groups": [{"branches": 58, "range_cm-1": [0, 399], "kinetic_energy_percent": {"Ba": 41, "N": 40, "Ta": 19}}, {"branches": 2, "range_cm-1": [439, 455], "kinetic_energy_percent": {"N": 85, "Ta": 14}}, {"branches": 10, "range_cm-1": [647, 878], "kinetic_energy_percent": {"N": 93}}, {"branches": 2, "range_cm-1": [921, 950], "kinetic_energy_percent": {"N": 99}}], "zero_point_energy_meV_per_atom": 51.8, "vibrational_free_energy_meV_per_atom": {"50 K": 51, "100 K": 47, "200 K": 30, "298 K": 4, "600 K": -114, "1000 K": -328}, "vibrational_entropy_J_per_K_mol_atoms": {"50 K": 4.0, "100 K": 10.8, "200 K": 21.6, "298 K": 29.3, "600 K": 44.9, "1000 K": 57.2}, "isochoric_heat_capacity_J_per_K_mol_atoms": {"50 K": 7.0, "100 K": 12.7, "200 K": 18.1, "298 K": 20.7, "600 K": 23.5, "1000 K": 24.4}, "isochoric_specific_heat_at_298_K_J_per_g_K": 0.249, "mean_on_site_force_constant_N_per_m": {"Ba": 85, "Ta": 645, "N": 202}, "rms_displacement_along_one_axis_at_298_K_Å": {"Ba": 0.099, "Ta": 0.072, "N": 0.11}, "rms_displacement_along_one_axis_at_0_K_Å": {"Ba": 0.039, "Ta": 0.029, "N": 0.064}, "rms_displacement_by_axis_at_298_K_Å": {"Ba": {"a": 0.107, "b": 0.094, "c": 0.096}, "Ta": {"a": 0.069, "b": 0.076, "c": 0.07}, "N": {"a": 0.116, "b": 0.11, "c": 0.102}}}, "ground_state": {"method": "r²SCAN", "program": "dft", "energy_above_hull_meV_per_atom": 0, "magnetic_order": "none"}, "notes_on_the_results": {"notes": ["The zone's boundary is listed only where a wave doubles the cell. The softest mode there has 53% of its kinetic energy on Ba and 38% on Ta, and moves the atoms mostly along b. N moves furthest."]}, "run_times": {"this_property": ["r²SCAN single point, 170 runs: from 18 s (24 atoms, 64 k-points) to 98 s (48 atoms, 32 k-points) on 16 vCPUs, summing to 2.0 h.", "r²SCAN DFPT permittivity and Born charges with their ground state (24 atoms, 30 k-points, further k-points of its own for the field's response): 44 s on 16 vCPUs (AMD EPYC).", "phonopy, phonon spectrum and thermal properties from given force constants (24 atoms): 9 s on 4 vCPUs (AMD EPYC).", "phonopy, phonon density of states from given force constants (24 atoms): 4 s on 4 vCPUs (AMD EPYC).", "phonopy, phonon dispersion from given force constants (24 atoms): 2 s on 4 vCPUs (AMD EPYC).", "Together these used 32 vCPU-hours."]}}